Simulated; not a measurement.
{"formula": "YMgAgIn", "space_group": "F-43m", "property": "plasma frequency and Fermi velocity", "method": {"name": "r²SCAN", "program": "The DFT code and BoltzTraP2 26.3.1", "known_error": "In our tests on 28 metals, its plasma frequencies missed the measured ones by 13% in the median and were mostly too high, most of all in the magnets Fe and FeSn, at 1.7 and 2.6 times the measured."}, "notes": ["BoltzTraP2 interpolated the bands from 195 irreducible k-points. The sums over the Fermi surface are at 300 K, without spin–orbit coupling. The plasma frequency is Drude's, unscreened. All electrons are taken to have one mean free path λ, which isn't calculated. Correlations that make electrons heavier are left out."], "structure": {"cell": {"a": 7.11}, "sites": [["Y", "4a", 0, 0, 0], ["Mg", "4b", 0.5, 0.5, 0.5], ["Ag", "4c", 0.25, 0.25, 0.25], ["In", "4d", 0.75, 0.75, 0.75]], "relaxed_in": "r²SCAN", "starting_structure": "a calculated one from the Alexandria database"}, "values": {"plasma_frequency_eV": 5.2, "rms_fermi_velocity_1e5_m_per_s": 8.64, "resistivity_times_mean_free_path_1e-16_ohm_m2": 15.8}, "ground_state": {"method": "r²SCAN", "program": "dft", "energy_above_hull_meV_per_atom": 33, "magnetic_order": "none"}, "notes_on_the_results": {"notes": ["On their own k-mesh, these sums have 0.31 states per eV and atom at the Fermi level."]}, "run_times": {"this_property": ["r²SCAN single point with band energies, 5 runs (4 atoms, 8×8×8 k-mesh): from 7 s (bands at 35 k-points) to 19 s (bands at 320 k-points) on 4 vCPUs (AMD EPYC), summing to 59 s.", "BoltzTraP2, band interpolation and Boltzmann transport, 3 runs (4 atoms, 2 bands): from 7 s (35 irreducible k-points) to 7 s (195 irreducible k-points) on 4 vCPUs (AMD EPYC), summing to 21 s.", "Together these used 5.3 vCPU-minutes."]}}